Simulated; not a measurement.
{"formula": "Rb2NaBP2", "space_group": "C2/m", "property": "spin–orbit splittings at the band edges", "method": {"name": "r²SCAN with spin–orbit coupling", "program": "dft", "known_error": "In our tests on 11 semiconductors with no atom heavier than tellurium, r²SCAN's split-off energies were typically 5% under the measured ones (in Carrier and Wei, arXiv:cond-mat/0403409), while its gaps are usually too narrow, and its spin splittings have had only one test against measurement (Sakano et al., arXiv:1205.3005)."}, "notes": ["The bands, and so the gap, were made self-consistent with spin–orbit coupling, with no atom moved.", "The crystal has an inversion, which with time reversal keeps every level twofold, so no band's spins are split.", "Coordinates of k are in the reciprocal axes of the conventional cell.", "The remaining notes are on the crystal's structure and ground state.", "The gap in r²SCAN+rVV10 is typically 20 to 30% too narrow, by our tests."], "structure": {"cell": {"a": 12.44, "b": 5.136, "c": 12.42, "beta": 119.77}, "sites": [["Rb", "4i", 0.0849, 0, 0.404], ["Rb", "4i", 0.3335, 0, 0.8242], ["Na", "4i", 0.3375, 0, 0.1289], ["B", "2a", 0, 0, 0], ["B", "2d", 0, 0.5, 0.5], ["P", "4i", 0.0826, 0, 0.9177], ["P", "4i", 0.3498, 0, 0.3679]], "relaxed_in": "r²SCAN+rVV10", "starting_structure": "a calculated one from the Open Quantum Materials Database"}, "values": {"r²SCAN_gap_without_the_coupling_eV": 2.13, "r²SCAN_gap_with_the_coupling_eV": 2.13, "valence_top_at": "zone-boundary point k = (1, 0, 0)", "conduction_bottom_at": "zone-boundary point k = (0.5, 0.5, −0.5)", "valence_spin_splitting_meV": 0, "valence_spin_splitting_coefficient_α_eV_Å": 0, "conduction_spin_splitting_meV": 0, "conduction_spin_splitting_coefficient_α_eV_Å": 0}, "ground_state": {"method": "r²SCAN+rVV10", "program": "dft", "energy_above_hull_meV_per_atom": 0, "magnetic_order": "none"}, "notes_on_the_results": {"notes": ["Without the coupling, neither edge is a threefold level that lies clear of the other bands, so no split-off energy is given."]}, "run_times": {"this_property": ["r²SCAN single point, 2 runs (12 atoms): 7 s (30 k-points) and 14 s (128 k-points) on 4 vCPUs.", "r²SCAN single point with band energies (12 atoms, 30 k-points, bands at 77 k-points): 6 s on 16 vCPUs (AMD EPYC).", "r²SCAN single point with band energies, 2 runs (12 atoms, 30 k-points): 6 s (bands at 15 k-points) and 14 s (bands at 32 k-points) on 4 vCPUs (Intel Xeon).", "r²SCAN+SOC single point with band energies (12 atoms, 30 k-points, with a search for the band edges over many further k-points): 11 s on 16 vCPUs (AMD EPYC).", "Together these used 7.3 vCPU-minutes."]}}